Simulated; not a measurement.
{"formula": "Fe2Pd8Sn", "space_group": "C2/m", "property": "magnetocrystalline anisotropy and orbital moments", "method": {"name": "r²SCAN with spin–orbit coupling, in the projected form, by second variation, summed by tetrahedra", "program": "dft", "known_error": "On 20 ferromagnetic metals in our tests, given their measured structures and orders, it had the measured easy direction for 16 and the anisotropy constant within a factor of two for 10, but another order can reverse its sign. r²SCAN has no unique form for spins that can tilt. On 60 random magnets with small cells, in the DFT code but with smearing, older PAW data and coarser k-meshes, the spin–orbit part in its multicollinear form, which we trust less, differed from the projected form's by a median of 21%, and had the other sign for 6. In the projected form, second variation came within 10% of self-consistent runs for 56 of the 58 of those that had both."}, "notes": ["The anisotropy field is 2K/M, the magnetic hardness is √(K/μ₀M²), and the bound on the energy product is for a coercivity as large as that field.", "The anisotropy is for 0 K, and includes the dipolar energy. We haven't tested the orbital moments against measurements.", "An element's sites are numbered as they come in the structure.", "The remaining notes are on the crystal's structure and ground state.", "r²SCAN puts the magnetic metals Cr, Fe and Co too low in energy beside many of their compounds, so one that has been made can seem unstable, most of all where that element is among its competing phases.", "r²SCAN can give a metal moments that are too large, or that the real one lacks, and can choose the wrong order."], "values": {"anisotropy_constant_MJ_per_m3": 0.51, "anisotropy_energy_meV_per_magnetic_atom": 0.26, "easy_axis": "b", "hard_axis": "[1 0 0.19]", "direction_is_clear_of_the_k_point_error": true, "anisotropy_field_T": 2.2, "magnetic_hardness_parameter": 1.37, "bound_on_the_energy_product_kJ_per_m3": 68, "spin_magnetisation_T": 0.59, "orbital_moments_μB": {"spins along b": {"Fe": 0.055, "Pd1": 0.023, "Pd2": 0.021, "Pd3": 0.026, "Pd4": 0.015}, "spins along [0.09 0 1]": {"Fe": 0.059, "Pd1": 0.029, "Pd2": 0.021, "Pd3": 0.021, "Pd4": 0.012}}}, "structure": {"cell": {"a": 13.865, "b": 4.007, "c": 6.189, "beta": 106.39}, "sites": [["Fe", "4i", 0.2781, 0, 0.3486], ["Pd", "4i", 0.101, 0, 0.4672], ["Pd", "4i", 0.1813, 0, 0.9229], ["Pd", "4i", 0.3483, 0, 0.7847], ["Pd", "4i", 0.4557, 0, 0.2683], ["Sn", "2a", 0, 0, 0]], "relaxed_in": "r²SCAN", "starting_structure": "a calculated one from the Alexandria database"}, "ground_state": {"method": "r²SCAN", "program": "dft", "energy_above_hull_meV_per_atom": 24, "magnetic_order": "ferromagnetic"}, "notes_on_the_results": {"notes": ["Spin–orbit coupling is added to the collinear state by second variation. In r²SCAN the spin moments within atomic spheres are Fe 3.50, Pd1 0.22, Pd2 0.20, Pd3 0.24, Pd4 0.12 μB.", "The easiest direction is b. Spins along [0.09 0 1] cost 0.262 meV per magnetic atom more, and along [1 0 0.19], the hardest, 0.455. The barrier between the first two is K = 0.51 MJ/m³, to within about 0.02 from the k-points and how they are summed.", "In meV per magnetic atom, the energy along [0.09 0 1] less that along b is made of +0.237 from spin–orbit coupling in second variation with smearing, +0.008 from removing the smearing and +0.017 from the dipolar fields between the atoms (without a sample's shape). Half the change in each element's spin–orbit energy is Fe +0.004, Pd +0.227, Sn +0.005. That splits what two elements cause together equally between them, and would add up to the first part if second order were exact.", "Orbital moments are means over a site's atoms, projected on orthogonalised (Löwdin) atomic orbitals, in second variation, and positive where parallel to the atom's spin.", "The dipolar part is summed over the spin density of the run without spin–orbit coupling. It leaves out each atom's field on itself, taking an atom to be all the points that lie nearest to it.", "In its projected form, r²SCAN sees the spin density only along the direction that is being tested, so a tilt of the spins away from that direction has no exchange field.", "The finest k-mesh has 1,944 points. The directions' energies are summed on it by tetrahedra, which have no smearing but converge more slowly with the k-mesh. The density, the spin and orbital moments and the elements' shares have a Gaussian smearing of 0.1 eV. The PAW data and the cutoff, of 561 eV, are the defaults of the DFT code."]}, "run_times": {"this_property": ["r²SCAN single point (11 atoms, 243 k-points, spin-polarised): 54 s on 8 vCPUs (Intel Xeon).", "NumPy and SciPy, dipolar sum over the spin density: 8 s on 8 vCPUs (Intel Xeon).", "r²SCAN single point with force-theorem magnetic anisotropy, continued from the converged state (11 atoms, 243 k-points, 1,944-point k-mesh for the non-self-consistent bands, spin-polarised): 10 min on 8 vCPUs (Intel Xeon).", "Together these used 90 vCPU-minutes."]}}